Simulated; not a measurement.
{"what": "Modifying a surface, as before an etch: added H, on bare Cu(111)", "coverage": "4 H atoms in the cell, which is 6.1 per nm², or 1/3 for each (1×1) cell of the unreconstructed face", "series": "The coverage changes, through 1, 3, 4, 6, 9, 12 and 18 in the cell.", "method": "Plane-wave PAW DFT in our DFT code, with a smooth cutoff centred on 570 eV, a shifted 4×4 mesh, a dipole correction, and Gaussian smearing of 0.2 eV, extrapolated to zero. Slabs and gases were relaxed in r²SCAN+rVV10. RPBE and rev-vdW-DF2 are single points on the r²SCAN+rVV10 structures and lattice, and of those only rev-vdW-DF2 has dispersion. The cell keeps the untreated lattice, so a modified layer can be strained. Energies have no zero-point, thermal or spin–orbit terms, and none is a barrier. Each slab's energy had a search for lower electronic states, spin-polarised ones included. Each gas is the lowest of a few shapes, in each functional's own lowest spin, which needn't be the measured ground state.", "starting_surface": "Cu₆₀, over 65.9 Å². The slab was cut from the bulk crystal, with 5 atomic layers. The lowest 2 are held at the bulk's places.", "search": "Basin hopping with short anneals, on the learned potentials PET-MAD-XS and PET-MAD-S (1.6), which have no spin, tried 8,818 structures, with the added atoms on the surface, in its bonds and beneath it. The lowest structures with other added elements were also tried here, first on a learned potential. The surface's own atoms could move, but none was added or lost. A structure didn't count if a molecule had come off (but for a hydride that hydrogen bonds hold), if two like added atoms had bonded, if one lay among the held atoms, or if it stood over 6 Å above the starting top. DFT calculated 16 of them and relaxed 13, with PET-MAD-S choosing the optimiser's steps. DFT ranked them without spin, apart from the few that had a search for lower states. The lowest in this cell needn't be the real surface's form, nor one that it can reach.", "known_errors": "This kind's check against measurements passed for structures, and missed for energies and levels. In r²SCAN+rVV10, 25 bond lengths of adatoms on metals, Si and Ge were off by a mean 1.3% (0.03 Å), and the commonest site was right in all 30 layers, though for I on Ni(100) the lowest structure was a rebuilt one, and not the measured overlayer. It overbound H, O, Cl and I on metals by a mean 12% of the bond to the free atom (0.41 eV in 14 cases, against a mark of 8%), and by 28% in the four with a halogen. On those 14, rev-vdW-DF2 erred by 12% and RPBE by 5%. They take the lowest calculated coverage, which can be below the measured one. In r²SCAN+rVV10, eight changes of a work function, ionisation energy or electron affinity were off by a mean 38% (0.51 eV, against a mark of 25%), and 11 of 12 measured signs were right. The largest error was 87% (2.6 eV), for O on diamond, where the search found a rebuilt layer that the real surface needn't have. Against nine measured enthalpies of reactions among main-group gases, the bare electronic energies were off by a mean 2% (0.16 eV) in r²SCAN+rVV10, 8% in RPBE, 5% in rev-vdW-DF2 and 2% in HSE06. Against four of tungsten's fluorides, which also lack spin–orbit coupling, r²SCAN+rVV10 overbound by a mean 7% (0.9 eV). Removal energies haven't been checked against measurements, and aren't etch rates. They can jump by several eV between coverages, with how well the hole heals. Of about 1,600 whose remaining atoms another calculation also reached, a fifth were over 10% lower with the rest in its lowest known form. RPBE's removal energies can be far below the others'. In one test each on Si, TiN and HfO₂, relaxing the slabs in RPBE at its own volume raised them by 1, 5 and 19% (up to 0.65 eV), which closed under a fifth of that difference. A second search, twice as hard and from another seed, ended over 0.05 eV a cell above or below the first in 3 of 78 plain overlayers, and in 33 of 76 rebuilt layers. Those 33 differed by a median 3% of the mean reaction energy (0.04 eV), and four by over 10%. On the same structures and one k-point, VASP differed from our DFT code by a mean 0.7% in both 173 reaction energies (0.01 eV) and 100 removal energies (0.03 eV).", "lowest_structure_in_r²SCAN+rVV10": "The added atoms lie on the surface, and break none of its back bonds.", "reaction_energies_eV (negative is downhill)": [{"reaction": "1/2 H₂(g) → H(surface)", "mean_from_the_starting_surface": {"r²SCAN+rVV10": -0.37, "RPBE": -0.08, "rev-vdW-DF2": -0.21}, "methods_on_its_sign": "they agree", "mean_from_3_to_4_in_the_cell": {"r²SCAN+rVV10": -0.38, "RPBE": -0.09, "rev-vdW-DF2": -0.23}}, {"reaction": "H(g) → H(surface)", "mean_from_the_starting_surface": {"r²SCAN+rVV10": -2.7, "RPBE": -2.37, "rev-vdW-DF2": -2.64}, "methods_on_its_sign": "they agree"}], "taking_off_an_atom": {"about": "The energy to take one atom of the surface into the gas, alone or with ligands from within 5 Å. PET-MAD-S ranked up to 12 unlike atoms that have enough within that reach, mostly with only their own and the nearest others, and DFT relaxed what the easiest of those left behind. That had no further search, so each value is an upper bound on its reaction's energy in this cell. A lone atom was taken from a modified site. Bonds and moves are net changes, since a like atom can drop into the hole. Only these products were tried.", "from_this_surface": [{"leaves_as": "Cu(g)", "its_unpaired_electrons_in_r²SCAN+rVV10": 1, "energy_eV": {"r²SCAN+rVV10": 5.05, "RPBE": 3.7, "rev-vdW-DF2": 4.38}, "methods_on_the_sign": "they agree", "bonds_cut": {"Cu–Cu": 9, "Cu–H": 1}, "net_bonds_gained_by_the_rest": {"Cu–H": 1}, "atoms_tried": 2, "largest_move_of_the_rest_Å": 1.39}, {"leaves_as": "CuH(g)", "its_unpaired_electrons_in_r²SCAN+rVV10": 0, "energy_eV": {"r²SCAN+rVV10": 4.59, "RPBE": 3.08, "rev-vdW-DF2": 3.8}, "methods_on_the_sign": "they agree", "bonds_cut": {"Cu–Cu": 9, "Cu–H": 3}, "its_ligands": "It had none of its 1 ligand, and took 1 from other atoms.", "atoms_tried": 3, "largest_move_of_the_rest_Å": 0.07}], "from_the_starting_surface": [{"leaves_as": "Cu(g)", "its_unpaired_electrons_in_r²SCAN+rVV10": 1, "energy_eV": {"r²SCAN+rVV10": 5.08, "RPBE": 3.77, "rev-vdW-DF2": 4.41}, "methods_on_the_sign": "they agree", "bonds_cut": {"Cu–Cu": 9}, "atoms_tried": 1, "largest_move_of_the_rest_Å": 0.04}]}, "the_modified_layer": {"about": "All in r²SCAN+rVV10, as means over each group. For the surface's own atoms, two numbers are the values before and after the modification. Bonds are judged by distance. A back bond joins two of the starting surface's atoms, other than H and terminal groups, and counts as broken once it's 25% longer or another atom has gone into it. ICOHP (more negative for a stronger covalent bond, and not a bond energy) and the bond order ICOBI come from our DFT code's own, still provisional projection, and compare only between bonds of the same elements. Bader's charges are left out where their basins are in doubt. Löwdin's depend on the projection, and show only trends.", "added_atoms": [{"atoms": "3 H, bonded to 3 Cu, in an fcc hollow", "height_over_those_Å": 0.92, "Bader_charge_e": -0.3, "Löwdin_charge_e": -0.36, "H–Cu": {"length_Å": 1.72, "ICOHP_eV": -1.32, "ICOBI": 0.17}}, {"atoms": "1 H, bonded to 3 Cu, in an hcp hollow", "height_over_those_Å": 0.93, "Bader_charge_e": -0.29, "Löwdin_charge_e": -0.38, "H–Cu": {"length_Å": 1.723, "ICOHP_eV": -1.28, "ICOBI": 0.16}}], "lowest_and_highest_added_atom_over_the_starting_top_Å": [0.97, 1.03], "mean_distance_to_the_nearest_like_added_atom_Å": {"H": 2.93}, "the_surface's_atoms": [{"atoms": "6 Cu, bonded to 1 H of the added atoms", "rise_Å": 0.03, "Bader_charge_e": [-0.03, 0.08], "change_of_Löwdin_charge_e": 0.15, "back_bonds_an_atom": {"before": 9.0, "kept": 9.0}, "kept_back_bonds": {"to": "Cu", "length_Å": [2.513, 2.519], "ICOHP_eV": [-0.86, -0.81], "ICOBI": [0.123, 0.114]}}, {"atoms": "3 Cu, bonded to 2 H of the added atoms", "rise_Å": 0.1, "Bader_charge_e": [-0.03, 0.19], "change_of_Löwdin_charge_e": 0.26, "back_bonds_an_atom": {"before": 9.0, "kept": 9.0}, "kept_back_bonds": {"to": "Cu", "length_Å": [2.513, 2.54], "ICOHP_eV": [-0.86, -0.72], "ICOBI": [0.123, 0.101]}}], "broken_back_bonds_in_the_cell": 0}, "levels_eV": {"work_function_before_and_after": {"r²SCAN+rVV10": [4.95, 4.93], "RPBE": [4.66, 4.67], "rev-vdW-DF2": [5.06, 5.04]}, "its_change": {"r²SCAN+rVV10": -0.01, "RPBE": 0.0, "rev-vdW-DF2": -0.02}}, "other_structures": {"others_that_r²SCAN+rVV10_relaxed_to_within_0.01_to_0.2_eV_a_cell": 7, "some_with_other_sites_or_bonds (which needn't be the next lowest)": [{"r²SCAN+rVV10_energy_above_this_one_eV_a_cell": 0.05, "added_atoms": "3 H bonded to 3 Cu, in an hcp hollow; 1 H bonded to 3 Cu, in an fcc hollow. Broken bonds of the surface's own: 0."}, {"r²SCAN+rVV10_energy_above_this_one_eV_a_cell": 0.13, "added_atoms": "4 H bonded to 3 Cu. Broken bonds of the surface's own: 20. New ones: 20."}]}, "structure": {"about": "Relaxed in r²SCAN+rVV10, in Cartesian Å, and without its 36 deepest atoms.", "cell": [[8.721, 0.0, 0.0], [-4.36, 7.553, 0.0], [0.0, 0.0, 28.0]], "added": ["H 5.08 6.29 11.23", "H 2.19 1.28 11.17", "H 6.55 3.75 11.17", "H 2.15 6.29 11.17"], "others": ["Cu -2.91 7.55 10.29", "Cu 3.64 6.29 10.29", "Cu 5.81 5.04 10.29", "Cu 3.63 1.25 10.22", "Cu 1.45 2.51 10.22", "Cu 5.81 2.52 10.22", "Cu 1.46 5.03 10.22", "Cu -0.74 3.78 10.22", "Cu 1.46 7.55 10.22", "Cu 3.62 3.75 10.15", "Cu 7.98 1.28 10.15", "Cu -0.71 6.29 10.15", "Cu 0.72 3.77 8.21", "Cu 5.08 1.25 8.21", "Cu 5.08 6.29 8.19", "Cu 5.08 3.78 8.15", "Cu 0.72 1.24 8.15", "Cu 2.91 5.04 8.15", "Cu -1.47 7.54 8.15", "Cu 2.91 7.54 8.15", "Cu -1.47 5.04 8.15", "Cu 2.91 2.52 8.13", "Cu 0.72 6.29 8.13", "Cu 7.27 2.51 8.13"]}, "run_times": ["r²SCAN+rVV10 relaxation of the starting surface in our DFT code, with other functionals' single points (60 atoms): 831 s on 16 vCPUs (AMD EPYC).", "r²SCAN+rVV10 relaxations of a gas in our DFT code, with other functionals' single points, 4 runs (1 to 2 atoms): 29 to 164 s each on 8 vCPUs (AMD EPYC).", "r²SCAN+rVV10 relaxations with the treatment undone, in our DFT code (60 atoms): 66 s on 32 vCPUs (AMD EPYC).", "r²SCAN+rVV10 relaxations of the surfaces that products leave behind, in our DFT code, with other functionals' single points, 2 runs (59 to 63 atoms): 465 to 1,708 s each on 32 vCPUs (AMD EPYC).", "basin hopping on the learned potentials PET-MAD-XS and PET-MAD-S (1.6), 2 runs (64 atoms): 544 to 790 s each on 16 vCPUs (AMD EPYC, Intel Xeon).", "r²SCAN+rVV10 relaxations of a coverage's candidates in our DFT code, with other functionals' single points (64 atoms): 2,536 s on 32 vCPUs (AMD EPYC).", "relaxations with a learned potential, and not DFT (64 atoms): 1 s on one shared H100."]}